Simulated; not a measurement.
{"formula": "C16H16O3", "space_group": "P-1", "property": "band gap under pressure", "method": {"name": "r²SCAN+rVV10, from cells of slightly less and more volume with the shape and atoms relaxed, at 0 K", "program": "dft", "known_error": "In our tests of r²SCAN on nine mostly stiff crystals without moments, the gap's dE/d ln V was on average 1.0 eV from the measured one and its dE/dP 7 meV per GPa, though a soft crystal's error per GPa can be many times that."}, "notes": ["The remaining notes are on the crystal's structure and ground state.", "In a crystal of molecules, the gap in r²SCAN+rVV10 was typically 35 to 45% narrower than by G₀W₀ in our tests."], "caution": "Some of these results are doubtful; see the notes after them.", "structure": {"cell": {"a": 7.57, "b": 7.759, "c": 11.144, "alpha": 101.69, "beta": 97.16, "gamma": 95.8}, "sites": [["C", "2i", -0.0271, 0.2291, 0.4393], ["C", "2i", -0.0127, 0.3391, 0.3471], ["C", "2i", 0.0377, 0.4156, 0.2708], ["C", "2i", 0.0871, 0.1418, 0.8172], ["C", "2i", 0.1425, 0.4744, 0.1806], ["C", "2i", 0.1308, 0.133, 0.4375], ["C", "2i", 0.2136, 0.2027, 0.0301], ["C", "2i", 0.2526, 0.324, 0.1443], ["C", "2i", 0.2692, 0.0344, 0.0158], ["C", "2i", 0.2679, 0.0756, 0.4134], ["C", "2i", 0.3367, 0.6881, 1], ["C", "2i", 0.3508, 0.981, 0.1193], ["C", "2i", 0.3581, 0.2736, 0.24], ["C", "2i", 0.3962, 0.1002, 0.2343], ["C", "2i", 0.4299, 0.0417, 0.3564], ["C", "2i", 0.4509, 0.4712, 0.6547], ["H", "2i", -0.0293, 0.3117, 0.5312], ["H", "2i", 0.0139, 0.2112, 0.7557], ["H", "2i", 0.0061, 0.0173, 0.8179], ["H", "2i", 0.0579, 0.4961, 0.0999], ["H", "2i", 0.151, 0.8641, 0.5824], ["H", "2i", 0.2148, 0.1152, 0.7853], ["H", "2i", 0.1921, 0.6774, 0.9709], ["H", "2i", 0.2253, 0.6013, 0.2228], ["H", "2i", 0.2419, 0.9434, 0.9267], ["H", "2i", 0.3292, 0.53, 0.6739], ["H", "2i", 0.3714, 0.5615, 0.0166], ["H", "2i", 0.4085, 0.7261, 0.9283], ["H", "2i", 0.4252, 0.3821, 0.5638], ["H", "2i", 0.4518, 0.9025, 0.341], ["H", "2i", 0.4518, 0.8808, 0.5827], ["H", "2i", 0.4902, 0.3991, 0.7266], ["O", "2i", 0.1182, 0.2579, 0.9366], ["O", "2i", 0.3892, 0.8128, 0.1153], ["O", "2i", 0.4079, 0.3934, 0.3506]], "relaxed_in": "r²SCAN+rVV10", "starting_structure": "a measured one from the Crystallography Open Database"}, "values": {"gap_slope_with_pressure_meV_per_GPa": null, "gap_slope_with_log_volume_eV": null, "least_direct_gap_slope_with_log_volume_eV": null, "hydrostatic_bulk_modulus_GPa": null}, "ground_state": {"method": "r²SCAN+rVV10", "program": "dft", "energy_above_hull_meV_per_atom": 347, "band_gap_eV": 3.6, "magnetic_order": "none"}, "notes_on_the_results": {"notes": ["Under pressure the structure rearranges, with atoms moving by up to 0.13 Å, so the numbers that follow may be far off, and don't count as results. With 2% less and more volume (steps of 0.02 in ln V), and the shape and atoms relaxed, the pressure changes by +0.22 and −0.20 GPa, which is a bulk modulus of 10.5 GPa. Each 1% of volume changes a by 0.48%, b by 0.21% and c by 0.35%, and the angles too. The r²SCAN+rVV10 gap changes by −13 meV when squeezed and by +16 meV when stretched, so dE/d ln V is 0.72 eV and dE/dP is −69.2 meV per GPa. The least direct gap changes by −8 meV when squeezed and by +10 meV when stretched, so its dE/d ln V is 0.43 eV and its dE/dP is −40.8 meV per GPa.", "The remaining notes are on the crystal's structure and ground state.", "Its volume ends 7% smaller than in the measured structure from which it began. The calculation leaves out thermal and zero-point expansion."]}, "run_times": {"this_property": ["r²SCAN+rVV10 relaxation in a fixed cell, 11 runs (70 atoms, 72 k-points): from 41 s (1 step) to 5.0 min (10 steps) on 16 vCPUs (Intel Xeon), summing to 25 min.", "r²SCAN+rVV10 single point with band energies, 3 runs (70 atoms, 18 k-points, bands at 52 k-points): 20 to 36 s each on 16 vCPUs (Intel Xeon), summing to 86 s.", "Together these used 7.2 vCPU-hours."]}}